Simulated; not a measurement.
{"formula": "InGa3N4", "space_group": "P-43m", "property": "Seebeck coefficient against doping and temperature", "of": {"carriers": "electrons"}, "method": {"name": "Boltzmann equation at a constant relaxation time, on HSE06's bands with spin–orbit coupling, as our own script fitted them to its levels and r²SCAN's", "program": "The DFT code and BoltzTraP2 26.3.1"}, "notes": ["BoltzTraP2 interpolated the bands from 158 k-points that symmetry leaves distinct, and misses further points near the edges by about 1 meV.", "Each mass is that of one parabolic band with as many electrons and the same conductivity or Seebeck coefficient.", "While one sign of carrier conducts, the coefficient depends on how the relaxation time changes with energy, and not on its length. The second set of values has scattering in proportion to the density of states, which in doped crystals missed measurements by more, nearly always falling short, and sometimes had the wrong sign.", "The highest power factor is sought among the dopings of 10¹⁷ to 10²¹ per cm³ that give the coefficient the carriers' own sign, and leave the Fermi level within 0.5 eV of the gap.", "Doping only moves the Fermi level in the static crystal's bands, which is crude at 10²¹ per cm³. Phonon drag and polarons are left out, and whether the crystal can be so doped or so heated isn't calculated.", "The remaining notes are on the crystal's structure and ground state.", "The gap in r²SCAN is typically 20 to 30% too narrow, by our tests."], "caution": "Some of these results are doubtful; see the notes after them.", "values": {"net_doping_per_cm3": [1e+18, 1e+19, 1e+20, 1e+21], "seebeck_coefficient_microvolt_per_K": {"300 K": [-263, -99, -26, null], "600 K": [-352, -169, -52, null], "900 K": [-408, -218, -76, null]}, "seebeck_coefficient_with_scattering_by_density_of_states_microvolt_per_K": {"300 K": [-214, -66, -10, null], "600 K": [-300, -122, -22, null], "900 K": [-351, -164, -35, null]}, "conductivity_over_relaxation_time_1e18_per_ohm_m_s": {"300 K": [0.17, 1.6, 12, null], "600 K": [0.16, 1.5, 12, null], "900 K": [0.15, 1.4, 12, null]}, "fermi_level_above_the_conduction_band_bottom_eV": {"300 K": [-0.01, 0.1, 0.41, null], "600 K": [-0.08, 0.07, 0.4, null], "900 K": [-0.17, 0.03, 0.39, null]}, "conductivity_mass_in_electron_masses": {"300 K": [0.17, 0.18, 0.23, null], "600 K": [0.18, 0.19, 0.23, null], "900 K": [0.19, 0.19, 0.23, null]}, "seebeck_mass_in_electron_masses": {"300 K": [0.16, 0.17, 0.19, null], "600 K": [0.17, 0.17, 0.19, null], "900 K": [0.17, 0.17, 0.19, null]}, "highest_power_factor_over_relaxation_time_1e10_W_per_m_K2_s": {"300 K": 1.6, "600 K": 4.5, "900 K": 8.0}, "doping_at_that_power_factor_per_cm3": {"300 K": 6e+18, "600 K": 2e+19, "900 K": 3e+19}, "seebeck_coefficient_at_that_power_factor_microvolt_per_K": {"300 K": -134, "600 K": -135, "900 K": -134}, "gap_of_these_bands_eV": 2.14}, "structure": {"cell": {"a": 4.623}, "sites": [["In", "1a", 0, 0, 0], ["Ga", "3c", 0, 0.5, 0.5], ["N", "4e", 0.2645, 0.2645, 0.2645]], "relaxed_in": "r²SCAN", "starting_structure": "a calculated one from the Alexandria database"}, "ground_state": {"method": "r²SCAN", "program": "dft", "energy_above_hull_meV_per_atom": 55, "magnetic_order": "none"}, "notes_on_the_results": {"notes": ["The bands are r²SCAN's, corrected by a fit to HSE06's own levels at 53 k-points. Near the edges the fit misses a point that is left out of it by about 2 meV, on average.", "The bands have a gap of 2.14 eV, against a gap of 1.36 eV in r²SCAN with spin–orbit coupling.", "Within 0.3 eV of their bottom, the conduction bands have minima at Γ (one valley).", "A null Seebeck coefficient at one doping is where the Fermi level would lie over 0.5 eV beyond the gap, which wasn't calculated."], "on_the_method": {"known_error": "In our only tests with gaps over 1 eV in r²SCAN, on three oxides and TiCoSb, whose gaps reach 2.2 eV, it fell short of all 14 measured coefficients, typically by a third."}}, "run_times": {"this_property": ["r²SCAN+SOC single point with band energies, 4 runs (8 atoms, 5×5×5 k-mesh): from 7 s (bands at 2 k-points) to 15 s (bands at 28 k-points) on 4 vCPUs (Intel Xeon), summing to 45 s.", "r²SCAN+SOC single point with band energies, 2 runs (8 atoms, 5×5×5 k-mesh): 7 s (bands at 67 k-points) and 9 s (bands at 83 k-points) on 16 vCPUs (AMD EPYC).", "Gaussian-process model of a hybrid's correction to the bands, 3 runs: 1 s each on 4 vCPUs (AMD EPYC), summing to 3 s.", "HSE06+SOC single point with band energies, 2 runs (8 atoms, 54 k-points, light settings): 73 s (bands at 25 k-points) and 74 s (bands at 20 k-points) on 16 vCPUs (Intel Xeon).", "BoltzTraP2, band interpolation and Boltzmann transport (8 atoms, 10 bands, 158 irreducible k-points): 8 s on 4 vCPUs (AMD EPYC).", "BoltzTraP2, band interpolation and search for valleys (8 atoms, 10 bands, 158 irreducible k-points): 10 s on 4 vCPUs (AMD EPYC).", "Together these used 48 vCPU-minutes."]}}